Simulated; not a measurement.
{"formula": "Ba2BiInSe5", "space_group": "Cmc2_1", "property": "the gap in a hybrid made for molecules, with unscreened exchange at long range", "method": {"name": "a long-range corrected hybrid, starting from the crystal as relaxed in r²SCAN+rVV10", "program": "dft", "settings": {"hybrid": "CAM-B3LYP"}, "run_in": "CAM-B3LYP", "as_run": ["The DFT code calculated the crystal as relaxed in r²SCAN+rVV10, with no atom moved, in CAM-B3LYP, which has 19% exact exchange at short range and 65% at long range, with parameters fitted to molecules."], "in_general": "CAM-B3LYP (Yanai et al., 2004) and LC-ωPBE (Vydrov and Scuseria, 2006) lack a crystal's screening. Spin–orbit coupling and zero-point motion are left out. Allowing for those, in our tests CAM-B3LYP's gaps were 1 to 3 eV too wide in semiconductors and main-group oxides, and LC-ωPBE's 4 to 5, reaching 5 and 7 with partly filled d shells. CAM-B3LYP was within about 1 eV in alkali halides and alkaline-earth fluorides. The DFT code gives the levels and the moments. Our own scripts find the band edges, taking levels between the k-mesh's points from a like hybrid of shorter range.", "caveats": ["Spin–orbit coupling, which is left out, may narrow this gap. In our tests on 266 insulators with bismuth, pooled over methods from PBE and r²SCAN to hybrids and G₀W₀, it took 0.45 eV off the gap in the median, and up to 1.7."]}, "notes": ["The DFT code calculated the crystal as relaxed in r²SCAN+rVV10, with no atom moved, in CAM-B3LYP, which has 19% exact exchange at short range and 65% at long range, with parameters fitted to molecules."], "values": {"band_gap_by_CAM-B3LYP_in_eV": 4.16}, "structure": {"cell": {"a": 4.325, "b": 19.093, "c": 13.23}, "sites": [["Ba", "4a", 0, 0.1134, 0], ["Ba", "4a", 0, 0.129, 0.3735], ["Bi", "4a", 0, 0.2163, 0.6632], ["In", "4a", 0, 0.442, 0.2438], ["Se", "4a", 0, 0.045, 0.6322], ["Se", "4a", 0, 0.2847, 0.0177], ["Se", "4a", 0, 0.3125, 0.32], ["Se", "4a", 0, 0.3585, 0.6843], ["Se", "4a", 0, 0.4957, 0.914]], "relaxed_in": "r²SCAN+rVV10", "starting_structure": "a measured one from the Crystallography Open Database"}, "notes_on_the_results": {"notes": ["Band gap (CAM-B3LYP): 4.16 eV, indirect, from a point near k = (0.26, 1, 0) to Γ. The least direct gap is 4.54 eV, at Γ. Spin–orbit coupling, which is left out, may narrow this gap. In our tests on 266 insulators with bismuth, pooled over methods from PBE and r²SCAN to hybrids and G₀W₀, it took 0.45 eV off the gap in the median, and up to 1.7. r²SCAN+rVV10's own gap is 1.41 eV, and its least direct gap is 1.66 eV. Here k is in the reciprocal axes of the conventional cell."]}, "run_times": {"this_calculation": ["CAM-B3LYP single point (18 atoms, 24 k-points): 2.2 min on 32 vCPUs (AMD EPYC).", "The DFT code, double-range-separated hybrid single point with band energies (18 atoms, 24 k-points, bands at 4 k-points): 3.2 min on 32 vCPUs (AMD EPYC).", "Together these used 2.9 vCPU-hours."]}}